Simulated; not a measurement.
{"formula": "Ac2CuRuO6", "space_group": "I4/m", "property": "magnetic ground state among collinear orders", "method": {"name": "r²SCAN+U (U = 3 eV on Cu)", "program": "dft", "known_error": "It can choose the wrong order, or give one to a crystal that really has none, and on three antiferromagnets of divalent Cu in our tests, r²SCAN with a U made the strongest coupling 1.3 to 1.9 times the measured one."}, "notes": ["The moments are spins alone, and a site's is that within a sphere whose radius is about 0.4 of its atom's shortest bond. That holds only a third to three quarters of a 4d or 5d ion's spin.", "A label such as O1 counts that element's sites, in the structure's order.", "The values with spin–orbit coupling rest on a further run, with no atom moved and the spins started along c. All the others leave it out.", "The ground state's two gaps alone don't show whether spin–orbit coupling has inverted the bands.", "The magnetic orders were compared without spin–orbit coupling, which is strong on Ru, and can change which is lowest."], "caution": "Some of these results are doubtful; see the notes after them.", "structure": {"cell": {"a": 5.584, "c": 8.299}, "sites": [["Cu", "2a", 0, 0, 0], ["Ac", "4d", 0, 0.5, 0.25], ["Ru", "2b", 0, 0, 0.5], ["O", "4e", 0, 0, 0.2664], ["O", "8h", 0.1964, 0.3033, 0]], "relaxed_in": "r²SCAN+U (U = 3 eV on Cu)", "starting_structure": "a calculated one from the Open Quantum Materials Database"}, "values": {"magnetic_order": "antiferromagnetic", "kind_of_order_is_decided_in_this_method": false, "net_moment_μB_per_formula_unit": 0.0, "site_moments_μB": {"Cu": [0.59, -0.59], "Ru": [1.2, -1.2], "O1": [0.13, -0.13], "O2": [0.1, -0.1]}, "with_spin_orbit": {"sizes_of_spin_moments_μB": {"Cu": 0.59, "Ru": 1.2}}, "without_it_on_the_same_k_points": {"sizes_of_spin_moments_μB": {"Cu": 0.59, "Ru": 1.2}}, "list_of_orders": [{"order": "the ground state's order (spins opposed in none of the Cu–Ru pairs at 3.95 Å and all at 4.15 Å)", "energy_meV_per_magnetic_atom": -1.6}, {"order": "parallel spins", "energy_meV_per_magnetic_atom": 0}, {"order": "spins opposed in 1/4 of the Cu–Ru pairs at 3.95 Å and none at 4.15 Å", "energy_meV_per_magnetic_atom": 15.1}, {"order": "spins opposed in half of the Cu–Ru pairs at 3.95 Å and none at 4.15 Å", "energy_meV_per_magnetic_atom": 25}, {"order": "Cu opposed to Ru (spins opposed in all of the Cu–Ru pairs at 3.95 Å and all at 4.15 Å)", "energy_meV_per_magnetic_atom": 60}]}, "ground_state": {"method": "r²SCAN+U", "program": "dft", "energy_above_hull_meV_per_atom": 0}, "notes_on_the_results": {"notes": ["By their coarse meshes of k-points, the list's energies can be several meV off.", "The magnetic order is undecided, since the lowest states are too close to rank with confidence. One of them has a net moment of 3.0 μB per formula unit, and the values are for another. Spins are parallel out to 3.95 Å, and opposed in all of the Cu–Ru pairs at 4.15 Å and in none of the Cu–Cu pairs at 5.58 Å. The spins form alternating (001) layers, 4.1 Å apart. The pairs that O bridges at over 140° are Cu–O–Ru at 3.95 Å (156°), all parallel; and Cu–O–Ru at 4.15 Å (180°), all opposed.", "This is the lowest state found from nine collinear starts. The list's distances and energies, per Cu or Ru atom, are from rougher runs with fewer k-points, on the structure relaxed from parallel spins. With the full k-points, and relaxed only where that promised a gain, this state lies 1.7 meV per Cu or Ru atom below parallel spins. Relaxing this order promised next to no gain, so its structure is the one to which the parallel start relaxed. The list leaves out further states, from +28 up.", "The Cu and Ru ions lie on a symmetry axis and, by a rough count from the net moment, may have their d level partly filled, and no run started from a Jahn–Teller distortion that alternates from ion to ion. So r²SCAN+U could have missed a gap that needs such a distortion, or an order of the orbitals or charges.", "The electrons with a U may settle in several states, and this is the lowest that a search found in this cell.", "The crystal comes out as a metal with its U, which suits insulators: a U favours moments, and an order of charges or orbitals that would open a gap can be missed."]}}